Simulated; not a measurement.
{"formula": "Gd(SO4)Cl", "space_group": "P2_1/c", "property": "lattice thermal conductivity", "of": {"temperature_K": 600}, "method": {"name": "the phonons' Boltzmann equation with three-phonon, four-phonon and isotope scattering but none by spins, and wave-like tunnelling between branches, on forces from r²SCAN", "program": "The DFT code, phono3py 4.13 and FourPhonon 1.3, with our own scripts for the force constants", "known_error": "In our tests near 300 K, some in PBEsol, crystals that were too anharmonic for this method or had imaginary modes came out at 0.3 to 4 times the measured value."}, "notes": ["The crystal is taken as perfectly ordered, and any mixing of its elements on one kind of site, as in a solid solution, would usually lower the conductivity, and greatly if their masses differ widely.", "The forces are those of the antiferromagnetic state that was calculated, at 0 K. Heat that the spins carry is left out, and so is their scattering of phonons. That scattering would lower the lattice's part, above all where the spins are disordered. In our test at 300 K, MnF₂, MnO and MnTe, and NiO and Fe₂O₃ with a U, came out at 0.7 to 1.4 times their measured conductivities, but Cr₂O₃ at 3.4 times.", "Wavevectors q are in the reciprocal axes of the conventional cell.", "The remaining notes are on the crystal's structure and ground state.", "The gap in r²SCAN is typically 20 to 30% too narrow, by our tests.", "r²SCAN can choose the wrong magnetic order, or give one to a crystal that really has none."], "caution": "Some of these results are doubtful; see the notes after them.", "values": {"conductivity_W_per_m_K": null}, "structure": {"cell": {"a": 9.469, "b": 6.579, "c": 6.811, "beta": 104.99}, "sites": [["Gd", "4e", 0.2363, 0.0967, 0.1737], ["S", "4e", 0.3571, 0.5597, 0.2089], ["Cl", "4e", 0.0302, 0.1367, 0.8058], ["O", "4e", 0.2796, 0.0721, 0.5323], ["O", "4e", 0.281, 0.7458, 0.6961], ["O", "4e", 0.3462, 0.0579, 0.889], ["O", "4e", 0.4919, 0.0896, 0.2972]], "relaxed_in": "r²SCAN", "starting_structure": "a calculated one from the Materials Project"}, "ground_state": {"method": "r²SCAN", "program": "dft", "energy_above_hull_meV_per_atom": 0, "magnetic_order": "antiferromagnetic", "kind_of_order_is_decided_in_this_method": false}, "notes_on_the_results": {"notes": ["The conductivity isn't settled, since the calculation gives its phonons a mean width of 10.9% of their frequencies, which is too wide for the method, whose limit is 8%. That width may be the method's error, since the crystal has stiff bonds, with phonons up to 1316 cm⁻¹, and where such bonds swing, as in a molecular ion, this method can overstate four-phonon scattering. Without four-phonon scattering, whose calculated rates are unsure once they are so high, the mean width would be 5.4%. The fitted force constants give no imaginary phonon.", "The solution itself came to 0.80 W/(m K), as a mean over directions. That and the figures below may be far off, and count as no values. In our tests, crystals that were too anharmonic mostly came out at 0.4 to 0.9 times their measured conductivities, but CuI at 4 times. The force constants were fitted to the forces in 70 randomly displaced supercells, with Born charges found by perturbation theory with PBEsol, on the crystal as relaxed in that.", "By direction, the solution came to 0.78 W/(m K) along a, 0.88 along b and 0.75 along c.", "The heat capacity is 2.49 MJ/(m³ K). In displacements as large as classical thermal motion's, the cubic forces are 18% of the harmonic ones. The strongest bonds set that figure, which says little of a loosely held atom. Over all the modes, most of which carry little heat, the phonons' widths are on average 10.9% of their frequencies, and would be 5.4% without four-phonon scattering. Four-phonon collisions make 35% of the scattering of those that carry the heat.", "Half of the heat is carried by phonons below 50 cm⁻¹, and nine tenths below 250, in a spectrum that reaches 1316 and whose widest gap runs from 652 to 985. Half is carried by free paths of over 2.5 nm, in modes that hold 0.79% of the heat capacity. Half is carried by phonons that are faster than 2.1 km/s, and half by those that live longer than 0.89 ps. These medians follow whichever modes still carry the heat, so more scattering can raise them.", "By frequency, in steps of 100 cm⁻¹ from zero, the shares of the heat are 71, 15, 5, 0, 2, 1 and 2%, with 4% above 700. By branch, counted from the lowest at each wavevector, the first 6 carry 24, 20, 15, 2, 2 and 2%, and the other 78 together 35%.", "These are the 8 modes with the largest shares of the heat on this mesh of 175 wavevectors, each with its number of equivalent wavevectors, its frequency, speed and lifetime, and their joint share: branch 2 at q = (0, 1/7, 0), ×2, 19 cm⁻¹, 2.8 km/s, 7.4 ps, 3.4%; branch 3 at q = (0, 0, 1/5), ×2, 50 cm⁻¹, 4.4 km/s, 1.9 ps, 3.2%; branch 3 at q = (1/5, 0, 0), ×2, 35 cm⁻¹, 4.5 km/s, 2.5 ps, 3.0%; branch 1 at q = (1/5, 0, 0), ×2, 15 cm⁻¹, 2.0 km/s, 12 ps, 2.9%; branch 1 at q = (1/5, 1/7, 0), ×4, 23 cm⁻¹, 2.3 km/s, 5.1 ps, 2.9%; branch 1 at q = (0, 0, 1/5), ×2, 22 cm⁻¹, 2.3 km/s, 6.0 ps, 2.8%; branch 2 at q = (1/5, 0, −1/5), ×2, 33 cm⁻¹, 3.3 km/s, 3.0 ps, 2.6%; branch 1 at q = (0, 1/7, 1/5), ×4, 29 cm⁻¹, 2.5 km/s, 2.6 ps, 2.1%. The modes nearest Γ also stand for the longer waves that the mesh misses, so their shares, and those of the lowest frequencies, depend on the mesh. The four-phonon rates are sampled at random, so the lifetime and share of a mode that is scattered mostly that way can be far off.", "It would be 26% higher without four-phonon scattering, the same with one isotope of each element, and the same by relaxation times, which treat every collision as resisting the flow. Tunnelling between modes gives 63% of it, or 0.50 W/(m K), which is left out of the shares of the heat above. Our own correction for the longest sound waves, which phono3py's mesh samples poorly, gives 6% of the conductivity. In grains of 100 nm, whose walls scatter every phonon, it is 0.79 W/(m K), or 99% as much. That includes 0.50 W/(m K) of tunnelling, which was calculated again with the walls' scattering added to the modes' widths. Of the heat in those grains, tunnelling aside, half is carried below 53 cm⁻¹ and nine tenths below 256, and the lowest three branches carry 57%. With tunnelling, the conductivity within such a grain is 0.76 W/(m K) along a, 0.86 along b and 0.74 along c. Tunnelling isn't calculated again for the mean values without four-phonon scattering and with one isotope of each element, but is held at 0.50 W/(m K).", "By the fitted force constants, the lowest optical mode at Γ is 60 cm⁻¹, with 48% of its kinetic energy on Gd, 36% on Cl and 12% on O; and the lowest mode of the waves that double the cell, at q = (1/2, 0, 0), is 28 cm⁻¹, moving the atoms mostly along c, with 54% of its kinetic energy on Gd, 24% on O and 12% on S. Under 40 cm⁻¹ the fit can be off by tens of cm⁻¹, and can hide a weak instability. A mode can be low because its atoms are heavy, so these shares needn't show which atom is held most loosely.", "At 600 K its phonons are strongly damped. Heat then also shifts their frequencies, which is left out, and can change the value by a third or more. The widths and the four-phonon share may be too high, and the conductivity too low, since the crystal has stiff bonds, with phonons up to 1316 cm⁻¹, and where such bonds swing, as in a molecular ion, this method can overstate four-phonon scattering.", "A separate calculation of its harmonic spectrum, by frozen waves, found no imaginary mode at its own wavevectors.", "The remaining notes are on the crystal's structure and ground state.", "The magnetic order is undecided, since the lowest states are too close to rank with confidence.", "The gap depends on the order: in r²SCAN and on the same k-points, another state, with a net moment of 3.5 μB per formula unit, has a gap that is 0.05 eV narrower."]}, "run_times": {"this_property": ["Drawing of randomly displaced supercells: 4 s on 4 vCPUs (AMD EPYC).", "r²SCAN single point, 74 runs (spin-polarised): from 21 s (84 atoms, 4 k-points) to 98 s (140 atoms, 4 k-points) on 16 vCPUs (AMD EPYC), summing to 58 min.", "PBEsol single point, 2 runs (28 atoms, spin-polarised): 12 s (24 k-points) and 29 s (90 k-points) on 16 vCPUs (AMD EPYC).", "PBEsol relaxation (28 atoms, 24 k-points, spin-polarised, 7 steps): 23 s on 16 vCPUs (AMD EPYC).", "PBEsol single point with band energies, 2 runs (28 atoms, 90 k-points, spin-polarised): 42 s (bands at 61 k-points) and 59 s (bands at 133 k-points) on 16 vCPUs (AMD EPYC).", "PBEsol DFPT permittivity and Born charges with their ground state (28 atoms, 36 k-points, further k-points of its own for the field's response, spin-polarised): 1.9 min on 16 vCPUs (AMD EPYC).", "phono3py and FourPhonon, phonon Boltzmann transport with three-phonon scattering and randomly sampled four-phonon processes, after a fit of force constants to given forces (28 atoms, 175 three-phonon q-points): 7.0 min on 16 vCPUs (AMD EPYC).", "Together these used 18 vCPU-hours."]}}